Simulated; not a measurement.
{"formula": "TiBr2", "space_group": "P-3m1", "property": "magnetic order and moments", "units": {"net spin moment": "μB per formula unit", "spin moment of Ti": "μB"}, "notes": ["An atom's calculated moment is the spin within a sphere whose radius is about 0.4 of its shortest bond. That isn't what is measured: in an ionic crystal it leaves out part of the ion's spin, a tenth in one test. So no difference from a measured moment is worked out.", "The measured volume is a single paper's, mostly at room temperature, and other papers' can differ from it by 1 or 2%.", "A ground state's magnetic order is among collinear orders.", "A ground state's net spin moment is of the spins alone.", "A ground state's spin moment of Ti is of the spin within an atomic sphere.", "A hybrid's magnetic order is among a few collinear orders from r²SCAN's search.", "The starting structure is a calculated one from the Materials Project, with 3 atoms in the primitive cell.", "The ground states with a U are in r²SCAN+U+rVV10 (U = 1.4 eV on Ti).", "Each ground state has the lowest of a few collinear magnetic orders, which needn't be the real crystal's.", "A method without structure_from relaxed the crystal itself. Its time sums all of its runs on this crystal, with any search of magnetic orders. A method with structure_from starts from that ground state, whose runs its time leaves out, and so does one with relaxed_again_from, which then relaxes the crystal by its own method. Runs on elements and free atoms, which many crystals share, are mostly left out too. Machines differ, so like runs' times can differ severalfold. K-points are counted before symmetry."], "notes_on_several_methods": [{"methods": ["LDA", "PBE", "PBEsol", "optB86b-vdW", "optB88-vdW", "PBE+D3", "rev-vdW-DF2", "rVV10", "vdW-DF-cx", "vdW-DF3-opt2"], "note": "The ground state's runs didn't search the filling of the open d or f shell, so a state of lower energy, perhaps with a gap, may have been missed."}], "caution": "Some of these results are doubtful; see the notes after them.", "calculated": {"the local density approximation": [{"method": "LDA", "program": "our DFT code", "qualified_as": {"magnetic order": "undecided"}, "values": {"magnetic order": "ferromagnetic", "net spin moment": 0.07, "spin moment of Ti": 0.05}, "volume_above_measured_percent": -12.8, "vCPU_hours": 0.29, "longest_run": "Our DFT code, LDA relaxation (3 atoms, 4,000 k-points, spin-polarised, 5 steps): 20 s on 16 vCPUs (Intel Xeon)"}], "GGAs": [{"method": "AM05", "program": "VASP 6.6.1", "caution": "Some of these results are doubtful; see the notes after them.", "values": {"magnetic order": "none", "net spin moment": 0.0, "spin moment of Ti": 0.0}, "volume_above_measured_percent": 43.9}, {"method": "BLYP", "program": "our DFT code", "qualified_as": {"magnetic order": "undecided", "net spin moment": "in its own antiferromagnetic order"}, "caution": "Some of these results are doubtful; see the notes after them.", "values": {"magnetic order": "antiferromagnetic", "net spin moment": 0.0, "spin moment of Ti": 1.49}, "volume_above_measured_percent": 121.2, "vCPU_hours": 0.79, "longest_run": "Our DFT code, BLYP relaxation, unconverged (3 atoms, 576 k-points, spin-polarised, 30 steps): 52 s on 4 vCPUs (AMD EPYC)"}, {"method": "PBE", "program": "VASP 6.6.1", "qualified_as": {"magnetic order": "undecided", "net spin moment": "in its own antiferromagnetic order"}, "caution": "Some of these results are doubtful; see the notes after them.", "values": {"magnetic order": "antiferromagnetic", "net spin moment": 0.0, "spin moment of Ti": 1.35}, "volume_above_measured_percent": 18.2}, {"method": "PBE", "program": "our DFT code", "qualified_as": {"magnetic order": "undecided", "net spin moment": "in its own antiferromagnetic order"}, "caution": "Some of these results are doubtful; see the notes after them.", "values": {"magnetic order": "antiferromagnetic", "net spin moment": 0.0, "spin moment of Ti": 1.35}, "volume_above_measured_percent": 18.3, "vCPU_hours": 1.5, "longest_run": "Our DFT code, PBE relaxation (6 atoms, 1,800 k-points, spin-polarised, 9 steps): 66 s on 16 vCPUs (Intel Xeon)"}, {"method": "PBEsol", "program": "our DFT code", "qualified_as": {"net spin moment": "in its own antiferromagnetic order"}, "caution": "Some of these results are doubtful; see the notes after them.", "values": {"magnetic order": "antiferromagnetic", "net spin moment": 0.0, "spin moment of Ti": 0.66}, "volume_above_measured_percent": -4.2, "vCPU_hours": 0.73, "longest_run": "Our DFT code, PBEsol relaxation (6 atoms, 1,800 k-points, spin-polarised, 7 steps): 77 s on 16 vCPUs (Intel Xeon)"}, {"method": "revPBE", "program": "our DFT code", "qualified_as": {"magnetic order": "undecided", "net spin moment": "in its own antiferromagnetic order"}, "caution": "Some of these results are doubtful; see the notes after them.", "values": {"magnetic order": "antiferromagnetic", "net spin moment": 0.0, "spin moment of Ti": 1.44}, "volume_above_measured_percent": 46.2, "vCPU_hours": 0.6, "longest_run": "Our DFT code, revPBE relaxation (3 atoms, 576 k-points, spin-polarised, 16 steps): 21 s on 4 vCPUs (AMD EPYC)"}, {"method": "RPBE", "program": "our DFT code", "qualified_as": {"magnetic order": "its energy against the other sort of order wasn't established", "net spin moment": "in its own antiferromagnetic order"}, "caution": "Some of these results are doubtful; see the notes after them.", "values": {"magnetic order": "antiferromagnetic", "net spin moment": 0.0, "spin moment of Ti": 1.46}, "volume_above_measured_percent": 37.7, "vCPU_hours": 0.38, "longest_run": "Our DFT code, RPBE relaxation (3 atoms, 576 k-points, spin-polarised, 11 steps): 16 s on 4 vCPUs (Intel Xeon)"}], "GGAs with dispersion forces": [{"method": "BEEF-vdW", "program": "VASP 6.6.1", "qualified_as": {"magnetic order": "undecided", "net spin moment": "in its own antiferromagnetic order"}, "values": {"magnetic order": "antiferromagnetic", "net spin moment": 0.0, "spin moment of Ti": 1.52}, "volume_above_measured_percent": 16.1}, {"method": "optB86b-vdW", "program": "VASP 6.6.1", "qualified_as": {"net spin moment": "in its own antiferromagnetic order"}, "values": {"magnetic order": "antiferromagnetic", "net spin moment": 0.0, "spin moment of Ti": 1.27}, "volume_above_measured_percent": -1.4}, {"method": "optB88-vdW", "program": "VASP 6.6.1", "qualified_as": {"magnetic order": "undecided", "net spin moment": "in its own antiferromagnetic order"}, "caution": "Some of these results are doubtful; see the notes after them.", "values": {"magnetic order": "antiferromagnetic", "net spin moment": 0.0, "spin moment of Ti": 1.36}, "volume_above_measured_percent": 1.4}, {"method": "PBE+D3", "program": "our DFT code", "qualified_as": {"net spin moment": "in its own antiferromagnetic order"}, "values": {"magnetic order": "antiferromagnetic", "net spin moment": 0.0, "spin moment of Ti": 1.26}, "volume_above_measured_percent": -3.1, "vCPU_hours": 1.5, "longest_run": "Our DFT code, PBE+D3 relaxation (12 atoms, 1,000 k-points, spin-polarised, 2 steps): 55 s on 16 vCPUs (AMD EPYC)"}, {"method": "rev-vdW-DF2", "program": "VASP 6.6.1", "qualified_as": {"net spin moment": "in its own antiferromagnetic order"}, "values": {"magnetic order": "antiferromagnetic", "net spin moment": 0.0, "spin moment of Ti": 1.26}, "volume_above_measured_percent": -1.2}, {"method": "revPBE+D3", "program": "our DFT code", "values": {"magnetic order": "none", "net spin moment": 0.0, "spin moment of Ti": 0.0}, "volume_above_measured_percent": -10.0, "vCPU_hours": 1.1, "longest_run": "Our DFT code, revPBE+D3 relaxation (12 atoms, 150 k-points, spin-polarised, 14 steps): 64 s on 16 vCPUs (Intel Xeon)", "notes_on_the_results": {"notes": ["Its relaxed structure has space group C2/m."]}}, {"method": "rVV10", "program": "VASP 6.6.1", "qualified_as": {"net spin moment": "in its own antiferromagnetic order"}, "values": {"magnetic order": "antiferromagnetic", "net spin moment": 0.0, "spin moment of Ti": 1.36}, "volume_above_measured_percent": 2.9}, {"method": "vdW-DF-cx", "program": "VASP 6.6.1", "qualified_as": {"net spin moment": "in its own antiferromagnetic order"}, "values": {"magnetic order": "antiferromagnetic", "net spin moment": 0.0, "spin moment of Ti": 1.2}, "volume_above_measured_percent": -3.4}, {"method": "vdW-DF2", "program": "VASP 6.6.1", "qualified_as": {"magnetic order": "undecided", "net spin moment": "in its own antiferromagnetic order"}, "caution": "Some of these results are doubtful; see the notes after them.", "values": {"magnetic order": "antiferromagnetic", "net spin moment": 0.0, "spin moment of Ti": 1.52}, "volume_above_measured_percent": 16.7}, {"method": "vdW-DF3-opt2", "program": "VASP 6.6.1", "qualified_as": {"net spin moment": "in its own antiferromagnetic order"}, "values": {"magnetic order": "antiferromagnetic", "net spin moment": 0.0, "spin moment of Ti": 1.22}, "volume_above_measured_percent": -3.1}], "meta-GGAs": [{"method": "LAK", "program": "VASP 6.6.1", "qualified_as": {"net spin moment": "in its own antiferromagnetic order"}, "values": {"magnetic order": "antiferromagnetic", "net spin moment": 0.0, "spin moment of Ti": 1.59}, "volume_above_measured_percent": 13.7}, {"method": "MS2", "program": "VASP 6.6.1", "qualified_as": {"magnetic order": "undecided", "net spin moment": "in its own antiferromagnetic order"}, "caution": "Some of these results are doubtful; see the notes after them.", "values": {"magnetic order": "antiferromagnetic", "net spin moment": 0.0, "spin moment of Ti": 1.56}, "volume_above_measured_percent": 16.3}, {"method": "revTPSS", "program": "VASP 6.6.1", "qualified_as": {"magnetic order": "undecided", "net spin moment": "in its own antiferromagnetic order"}, "caution": "Some of these results are doubtful; see the notes after them.", "values": {"magnetic order": "antiferromagnetic", "net spin moment": 0.0, "spin moment of Ti": 1.4}, "volume_above_measured_percent": 32.3}, {"method": "r²SCAN", "program": "our DFT code", "qualified_as": {"magnetic order": "undecided", "net spin moment": "in its own antiferromagnetic order"}, "caution": "Some of these results are doubtful; see the notes after them.", "values": {"magnetic order": "antiferromagnetic", "net spin moment": 0.0, "spin moment of Ti": 1.53}, "volume_above_measured_percent": 12.1, "vCPU_hours": 0.23, "longest_run": "Our DFT code, r²SCAN single point (12 atoms, 48 k-points, spin-polarised, light settings): 14 s on 4 vCPUs (Intel Xeon)"}, {"method": "r²SCAN", "program": "VASP 6.6.1", "qualified_as": {"magnetic order": "undecided", "net spin moment": "in its own antiferromagnetic order"}, "caution": "Some of these results are doubtful; see the notes after them.", "values": {"magnetic order": "antiferromagnetic", "net spin moment": 0.0, "spin moment of Ti": 1.53}, "volume_above_measured_percent": 12.2}, {"method": "r²SCAN+D3", "program": "our DFT code", "qualified_as": {"magnetic order": "undecided", "net spin moment": "in its own antiferromagnetic order"}, "caution": "Some of these results are doubtful; see the notes after them.", "values": {"magnetic order": "antiferromagnetic", "net spin moment": 0.0, "spin moment of Ti": 1.51}, "volume_above_measured_percent": 5.3, "vCPU_hours": 0.36, "longest_run": "Our DFT code, r²SCAN+D3 single point with band energies (6 atoms, 240 k-points, bands at 215 k-points, spin-polarised): 21 s on 16 vCPUs (Intel Xeon)"}, {"method": "r²SCAN+D4", "program": "our DFT code", "qualified_as": {"magnetic order": "undecided", "net spin moment": "in its own antiferromagnetic order"}, "caution": "Some of these results are doubtful; see the notes after them.", "values": {"magnetic order": "antiferromagnetic", "net spin moment": 0.0, "spin moment of Ti": 1.52}, "volume_above_measured_percent": 7.9, "vCPU_hours": 0.34, "longest_run": "Our DFT code, r²SCAN+D4 single point with band energies (6 atoms, 240 k-points, bands at 215 k-points, spin-polarised): 29 s on 16 vCPUs (Intel Xeon)"}, {"method": "r²SCAN+rVV10", "program": "our DFT code", "qualified_as": {"magnetic order": "undecided", "net spin moment": "in its own antiferromagnetic order"}, "caution": "Some of these results are doubtful; see the notes after them.", "values": {"magnetic order": "antiferromagnetic", "net spin moment": 0.0, "spin moment of Ti": 1.5}, "volume_above_measured_percent": 5.2, "vCPU_hours": 0.46, "longest_run": "Our DFT code, r²SCAN+rVV10 relaxation (3 atoms, 576 k-points, spin-polarised, 9 steps): 23 s on 16 vCPUs (Intel Xeon)"}, {"method": "SCAN", "program": "VASP 6.6.1", "qualified_as": {"magnetic order": "undecided", "net spin moment": "in its own antiferromagnetic order"}, "caution": "Some of these results are doubtful; see the notes after them.", "values": {"magnetic order": "antiferromagnetic", "net spin moment": 0.0, "spin moment of Ti": 1.55}, "volume_above_measured_percent": 11.0}], "functionals with a Hubbard U": [{"method": "r²SCAN+U+rVV10", "program": "our DFT code", "qualified_as": {"net spin moment": "in its own antiferromagnetic order"}, "values": {"magnetic order": "antiferromagnetic", "net spin moment": 0.0, "spin moment of Ti": 1.61}, "volume_above_measured_percent": 10.2, "vCPU_hours": 0.35, "longest_run": "Our DFT code, r²SCAN+U+rVV10 single point (12 atoms, 48 k-points, spin-polarised, light settings): 14 s on 16 vCPUs (Intel Xeon)"}], "hybrid functionals": [{"method": "B3LYP", "program": "our DFT code", "qualified_as": {"magnetic order": "undecided", "net spin moment": "in its own antiferromagnetic order"}, "caution": "Some of these results are doubtful; see the notes after them.", "values": {"magnetic order": "antiferromagnetic", "net spin moment": 0.0, "spin moment of Ti": 1.64}, "volume_above_measured_percent": 94.0, "vCPU_hours": 5.1, "longest_run": "Our DFT code, B3LYP relaxation (6 atoms, 72 k-points, spin-polarised, 22 steps): 7.8 min on 16 vCPUs (Intel Xeon)"}, {"method": "HSE06", "program": "our DFT code", "qualified_as": {"magnetic order": "undecided", "net spin moment": "in its own antiferromagnetic order"}, "values": {"magnetic order": "antiferromagnetic", "net spin moment": 0.0, "spin moment of Ti": 1.6}, "volume_above_measured_percent": 26.1, "vCPU_hours": 1.7, "longest_run": "Our DFT code, HSE06 single point (6 atoms, 72 k-points, spin-polarised): 96 s on 16 vCPUs (AMD EPYC)"}, {"method": "HSE06+D3", "program": "our DFT code", "qualified_as": {"magnetic order": "undecided", "net spin moment": "in its own antiferromagnetic order"}, "values": {"magnetic order": "antiferromagnetic", "net spin moment": 0.0, "spin moment of Ti": 1.56}, "volume_above_measured_percent": 2.4, "vCPU_hours": 1.5, "longest_run": "Our DFT code, HSE06+D3 single point (6 atoms, 72 k-points, spin-polarised): 69 s on 16 vCPUs (AMD EPYC)"}, {"method": "HSEsol", "program": "our DFT code", "qualified_as": {"magnetic order": "undecided", "net spin moment": "in its own antiferromagnetic order"}, "values": {"magnetic order": "antiferromagnetic", "net spin moment": 0.0, "spin moment of Ti": 1.55}, "volume_above_measured_percent": 11.5, "vCPU_hours": 4.8, "longest_run": "Our DFT code, HSEsol relaxation (6 atoms, 72 k-points, spin-polarised, 6 steps): 7.1 min on 16 vCPUs (AMD EPYC)"}, {"method": "PBE0", "program": "our DFT code", "qualified_as": {"magnetic order": "undecided", "net spin moment": "in its own antiferromagnetic order"}, "values": {"magnetic order": "antiferromagnetic", "net spin moment": 0.0, "spin moment of Ti": 1.6}, "volume_above_measured_percent": 26.4, "vCPU_hours": 2.0, "longest_run": "Our DFT code, PBE0 single point (6 atoms, 72 k-points, spin-polarised): 94 s on 16 vCPUs (AMD EPYC)"}, {"method": "r²SCAN0", "program": "our DFT code", "qualified_as": {"magnetic order": "undecided", "net spin moment": "in its own antiferromagnetic order"}, "values": {"magnetic order": "antiferromagnetic", "net spin moment": 0.0, "spin moment of Ti": 1.64}, "volume_above_measured_percent": 16.1, "vCPU_hours": 2.8, "longest_run": "Our DFT code, r²SCAN0 single point (6 atoms, 72 k-points, spin-polarised): 87 s on 16 vCPUs (AMD EPYC)"}, {"method": "r²SCANh", "program": "our DFT code", "qualified_as": {"magnetic order": "undecided", "net spin moment": "in its own antiferromagnetic order"}, "values": {"magnetic order": "antiferromagnetic", "net spin moment": 0.0, "spin moment of Ti": 1.59}, "volume_above_measured_percent": 14.3, "vCPU_hours": 1.6, "longest_run": "Our DFT code, r²SCANh single point (6 atoms, 72 k-points, spin-polarised): 60 s on 16 vCPUs (AMD EPYC)"}]}, "without_a_value": [{"methods": ["r²SCAN in ABINIT", "r²SCAN-L in VASP"], "why": "It gave no result. The electrons settled in another state when the bands were calculated."}, {"methods": ["OFR2 in VASP"], "why": "It gave no result. The electrons did not reach self-consistency."}], "notes_on_the_results": {"notes_on_several_methods": [{"methods": ["AM05", "BLYP", "PBEsol", "RPBE", "revTPSS", "B3LYP"], "note": "Its relaxation moved far from the starting structure, so its bonding may differ from the real crystal's."}, {"methods": ["AM05", "BLYP", "revPBE", "RPBE", "B3LYP"], "note": "Its layers, chains or molecules are all but unbound in this functional, so its volume probably depends on where the relaxation stopped."}, {"methods": ["BLYP", "PBE", "revPBE", "optB88-vdW", "vdW-DF2", "MS2", "revTPSS", "r²SCAN", "r²SCAN+D3", "r²SCAN+D4", "r²SCAN+rVV10", "SCAN"], "note": "This order drops a symmetry axis through the Ti ions, whose partly filled d level can then take a filling of its orbitals that parallel spins may have missed. So its difference from parallel spins may not be a coupling of the spins and isn't counted as one, and the order is in doubt."}, {"methods": ["PBE", "revPBE", "optB88-vdW", "rVV10"], "note": "Its relaxed structure has space group P2/c."}]}}